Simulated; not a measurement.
{"formula": "CaYGa3", "space_group": "Cmcm", "property": "plasma frequency and Fermi velocity", "method": {"name": "r²SCAN", "program": "The DFT code and BoltzTraP2 26.3.1", "known_error": "In our tests on 28 metals, its plasma frequencies missed the measured ones by 13% in the median and were mostly too high, most of all in the magnets Fe and FeSn, at 1.7 and 2.6 times the measured."}, "notes": ["BoltzTraP2 interpolated the bands from 176 irreducible k-points. The sums over the Fermi surface are at 300 K, without spin–orbit coupling. The plasma frequency is Drude's, unscreened. All electrons are taken to have one mean free path λ, which isn't calculated. Correlations that make electrons heavier are left out."], "caution": "The crystal's structure or ground state is in some doubt; see the notes after the results.", "structure": {"cell": {"a": 4.381, "b": 25.484, "c": 4.166}, "sites": [["Ca", "4c", 0, 0.0733, 0.25], ["Y", "4c", 0, 0.7976, 0.25], ["Ga", "4c", 0, 0.3798, 0.25], ["Ga", "4c", 0, 0.4757, 0.25], ["Ga", "4c", 0, 0.6771, 0.25]], "relaxed_in": "r²SCAN", "starting_structure": "a calculated one from the Alexandria database"}, "values": {"plasma_frequency_eV": 2.51, "rms_fermi_velocity_1e5_m_per_s": 3.15, "resistivity_times_mean_free_path_1e-16_ohm_m2": 27.5, "lowest_plasma_frequency_eV": 1.61, "highest_plasma_frequency_eV": 3.34, "resistivity_times_mean_free_path_along_best_axis_1e-16_ohm_m2": 17.0, "resistivity_times_mean_free_path_along_worst_axis_1e-16_ohm_m2": 59.3}, "ground_state": {"method": "r²SCAN", "program": "dft", "energy_above_hull_meV_per_atom": 44, "magnetic_order": "none"}, "notes_on_the_results": {"notes": ["The plasma frequency is 3.34 eV along a, 2.27 along c and 1.61 along b, with a root mean square of 2.51. On their own k-mesh, these sums have 0.57 states per eV and atom at the Fermi level.", "The resistivity times λ is 17.0 × 10⁻¹⁶ Ω m² along a, 30.0 along c and 59.3 along b, with a harmonic mean of 27.5.", "The remaining notes are on the crystal's structure and ground state.", "Another structure of this formula, one from Alexandria in space group Cmcm too but with its atoms arranged differently, lies 42 meV per atom below the crystal."]}, "run_times": {"this_property": ["r²SCAN single point with band energies, 3 runs (10 atoms, 196 k-points): from 7 s (bands at 75 k-points) to 34 s (bands at 320 k-points) on 16 vCPUs, summing to 58 s.", "BoltzTraP2, band interpolation and Boltzmann transport, 2 runs (10 atoms, 9 bands): 3 s (75 irreducible k-points) and 5 s (176 irreducible k-points) on 4 vCPUs (Intel Xeon).", "Together these used 16 vCPU-minutes."]}}